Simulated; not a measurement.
{"formula": "CdBrCl", "space_group": "R3m", "property": "refractive index and optical absorption", "method": {"name": "r²SCAN+rVV10 by independent particles, moved to HSE06's gap, without excitons, local fields, phonons or spin–orbit coupling", "program": "dft", "known_error": "In our tests on 54 crystals with direct gaps over 1.2 eV, it missed the refractive index measured below the gap by 3% on average, while Abbe numbers were about a quarter too high, and absorption near the edge was often only half the measured."}, "notes": ["Local fields would lower the index and the absorption most for light polarised perpendicular to its layers. In our tests on four layered semiconductors, that index less the one within the layers was 0.2 to 0.6 too high, so a large birefringence may be half the real one, and a small one many times too small or of the wrong sign.", "The onsets rest on HSE06's gap, which is too narrow in such halides, and leave out excitons, which lower a real edge and so take back part of that error. In our tests on five, that gap lay from 1.5 eV under the measured edge of absorption to 0.3 above it.", "The remaining notes are on the crystal's structure and ground state.", "The gap of a halide in r²SCAN+rVV10 is typically 25 to 35% too narrow, by our tests."], "caution": "Some of these results are doubtful; see the notes after them.", "values": {"refractive_index_at_long_wavelengths": 1.93, "electronic_permittivity": 3.71, "refractive_index_at_589_nm": 1.97, "refractive_index_at_589_nm_by_polarisation": {"across c": 1.98, "along c": 1.94}, "birefringence_at_long_wavelengths": 0.039, "birefringence_at_589_nm": 0.042, "abbe_number": 30, "onset_of_direct_absorption_at_1_per_μm_eV": 4.36, "onset_above_band_gap_eV": 0.16, "onset_of_direct_absorption_at_10_per_μm_eV": 5.3, "direct_absorption_at_589_nm_per_μm": 0, "efficiency_of_an_ideal_solar_cell_0.5_μm_thick_by_direct_absorption_percent": 0.0}, "structure": {"cell": {"a": 3.91, "c": 18.154}, "sites": [["Cd", "3a", 0, 0, 0], ["Br", "3a", 0, 0, 0.2456], ["Cl", "3a", 0, 0, 0.7441]], "relaxed_in": "r²SCAN+rVV10", "starting_structure": "a calculated one from the Alexandria database"}, "ground_state": {"method": "r²SCAN+rVV10", "program": "dft", "energy_above_hull_meV_per_atom": 6, "magnetic_order": "none"}, "notes_on_the_results": {"notes": ["Every transition is moved up by 0.67 eV, which makes the least direct gap 4.25 eV, as in HSE06. The band gap in HSE06 is 4.20 eV, and without phonons nothing is absorbed between the two.", "The transition across r²SCAN+rVV10's least direct gap, at Γ, is allowed: its Kane energy 2|p|²/m is 1.98 eV, as a mean over polarisations (3.0 across c and 0.00 along c). That is summed over the 2 transitions within about 0.03 eV of the lowest.", "Some polarisation reaches 1 per μm at 4.30 eV, and at 4.59 eV all of them do, a spread of 0.28 eV. By axis, it is first reached at 4.30 eV across c and 4.59 eV along c.", "Up to 11 eV, the mean ε₂, smoothed by 0.1 eV, has peaks of 6.6 at 8.4 eV and 5.2 at 10.7 eV.", "Spin–orbit coupling, which is left out, narrows the least direct gap by 0.18 eV, and may move the onsets by as much."]}, "run_times": {"this_property": ["HSE06 single point with band energies (3 atoms, 64 k-points, bands at 3 k-points): 5 s on 16 vCPUs (AMD EPYC).", "r²SCAN+rVV10 single point with independent-particle optics (3 atoms, 196 k-points, 33 bands, k·p interpolation between the k-points): 21 s on 4 vCPUs (Intel Xeon).", "r²SCAN+rVV10 single point with independent-particle optics (3 atoms, 196 k-points, 1 k-point for the optics, 8 empty bands): 13 s on 4 vCPUs (Intel Xeon).", "Together these used 3.6 vCPU-minutes."]}}